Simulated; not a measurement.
{"formula": "Pd2Cu2Ag3", "space_group": "Cmmm", "property": "optical response and colour of a metal", "method": {"name": "r²SCAN", "program": "dft", "known_error": "In our tests on 21 metals, its reflectance near 633 nm missed the measured one by 4 percentage points in the median, but by 19 to 28 in copper, TiN and AuAl₂, and in an earlier test by 38 in VN."}, "notes": ["The spectrum is that of independent particles, without local fields or spin–orbit coupling. The free electrons' damping isn't calculated, but taken as 0.1 eV. The transitions between bands are smeared by 0.1 eV, and their lifetimes, which would smooth peaks and dips, are left out.", "A reflectance is a flat surface's at normal incidence, and the colour is that of its mirror reflection in daylight. They and ε are means over polarisations. The film is free-standing and has that mean ε, and the sunlight is AM1.5G. The sphere is far smaller than the wavelength, and a value for a range is a mean over photon energy.", "r²SCAN puts the filled d bands of Cu and Ag too high, so any transitions from them begin too low, in a true metal by some tenths of an eV.", "The lowest plasmon is taken as the first energy at which ε₁ rises through zero with an ε₂ under 2, or under 5 if that zero is sharp."], "structure": {"cell": {"a": 4.075, "b": 18.539, "c": 2.777}, "sites": [["Pd", "4i", 0, 0.1599, 0], ["Cu", "4j", 0, 0.2837, 0.5], ["Ag", "2a", 0, 0, 0], ["Ag", "4j", 0, 0.4219, 0.5]], "relaxed_in": "r²SCAN", "starting_structure": "a calculated one from the Alexandria database"}, "values": {"unscreened_plasma_energy_of_free_electrons_eV": 6.28, "least_unscreened_plasma_energy_over_polarisations_eV": 5.89, "polarisation_of_plasmon_and_onset": "along c", "lowest_plasmon_eV": null, "interband_onset_eV": null, "reflectance_percent": {"450 nm": 56, "550 nm": 59, "633 nm": 64, "650 nm": 64}, "permittivity_at_633_nm": {"ε1": -8.8, "ε2": 14}, "interband_ε2": {"0.5 eV": 63, "0.75 eV": 26, "1 eV": 18, "1.25 eV": 18, "1.5 eV": 18, "2 eV": 13, "3 eV": 8.6, "5 eV": 4.2}, "plasmonic_quality_−ε1/ε2_at_633_nm": 0.62, "colour_CIELAB": {"L*": 82, "a*": 2, "b*": 3, "C*": 4}, "sunlight_absorbed_by_an_opaque_piece_percent": 31, "daylight_through_a_10_nm_film_percent": 31, "width_of_hyperbolic_range_eV": 0.0, "absorption_of_a_small_sphere_in_water_um2_per_um3": {"400 to 700 nm": 22, "700 to 1350 nm": 5.1}, "mean_interband_ε2_from_800_to_2500_nm": 24}, "ground_state": {"method": "r²SCAN", "program": "dft", "energy_above_hull_meV_per_atom": 52, "magnetic_order": "none"}, "notes_on_the_results": {"notes": ["The free electrons' plasma energy is 6.28 eV (5.9 along a, 6.0 along b and 6.9 along c). The plasmon is given for light polarised along c, where the crystal conducts best. That polarisation's ε₁ first rises through zero at 6.23 eV, but with an ε₂ of 3.0 that is too damped to count as a plasmon. With such a loss a zero counts only if its width is under a fifth of its energy, and this one's width is 5.36 eV. That polarisation has no plasmon up to 24 eV.", "For light polarised along c, the ε₂ of the transitions between bands is already over 1 at 0.3 eV, the lowest energy that is looked at, so no onset is given.", "At 633 nm, depending on the polarisation, it reflects 66% along a, 61% along b and 64% along c, a contrast of 5 points.", "The absorption of a small sphere of it in water has no strong, clear peak between 0.5 and 5 eV, but rises to 100 μm² per μm³ by 5 eV. The sphere's plasmon needs ε₁ near −3.5 and a small ε₂.", "From 6.24 eV to 6.77 eV, ε₁ is negative for one polarisation and positive for another. But to count as hyperbolic it has to be larger in size than ε₂ in both, and no such range is 0.05 eV wide. Within that stretch it comes nearest at 6.56 eV, where ε is 0.08 + 2.7i along a, −0.16 + 2.8i along b and 0.18 + 3.1i along c."]}, "run_times": {"this_property": ["r²SCAN single point with independent-particle optics (7 atoms, 576 k-points, 144-point k-mesh for the optics, 111 bands, k·p interpolation between the k-points): 2.5 min on 4 vCPUs (AMD EPYC)."]}}